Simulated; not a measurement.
{"formula": "MnTaSe4", "space_group": "P2/m", "property": "Bader charges", "method": {"name": "r²SCAN+rVV10, with Bader's analysis of the density", "program": "our DFT code", "known_error": "In our tests on over 100 crystals, our DFT code's and VASP's mean charges of an element differed by 0.01 e in the median, and by about 0.3 e at most, in perchlorates, where our DFT code's match a calculation with all the electrons."}, "notes": ["A Bader charge is not an oxidation state: in a salt it's usually smaller, and in an alloy it also counts how the atoms share the space.", "Our own script averages the atoms' charges, and gives any maximum of the density on a bond between two like atoms of a non-metal or metalloid to those atoms.", "Electrons between the atoms, as in an electride, count as an atom's unless the density has a maximum there.", "The values leave out spin–orbit coupling.", "The remaining notes are on the crystal's structure and ground state.", "Without a U, r²SCAN+rVV10 can turn an insulating sulfide or selenide with moments into a metal, as r²SCAN did GaV₄S₈ in our tests, though most such metals had no gap in HSE06 either.", "r²SCAN+rVV10 can give a metal moments that are too large, or that the real one lacks, and can choose the wrong order."], "values": {"mean_charges_e": {"Mn": 1.16, "Ta": 1.89, "Se": -0.76}, "mean_basin_volumes_Å3": {"Mn": 10.7, "Ta": 13.2, "Se": 27.9}}, "structure": {"cell": {"a": 6.225, "b": 3.577, "c": 6.08, "beta": 89.78}, "sites": [["Mn", "1a", 0, 0, 0], ["Ta", "1e", 0.5, 0.5, 0], ["Se", "2m", 0.3286, 0, 0.2541], ["Se", "2n", 0.1685, 0.5, 0.7562]], "relaxed_in": "r²SCAN+rVV10", "starting_structure": "a calculated one from the Alexandria database"}, "ground_state": {"method": "r²SCAN+rVV10", "program": "our DFT code", "energy_above_hull_meV_per_atom": 26, "magnetic_order": "ferromagnetic"}, "run_times": {"this_property": ["Our DFT code, r²SCAN+rVV10 single point with Bader charges (6 atoms, 640 k-points, spin-polarised): 40 s on 16 vCPUs (AMD EPYC)."]}}